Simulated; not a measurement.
{"formula": "Sc2CoIr", "space_group": "P4/mmm", "property": "magnetic ground state among collinear orders", "method": {"name": "r²SCAN", "program": "dft", "known_error": "On metals of V to Ni other than oxides and halides in our tests, it told rightly whether a magnet has a net moment or is an antiferromagnet in 82 of 96, made strong magnets' net moments 14% too large on average, and gave moments to 13 of 22 that have no magnetic order. Its competing phases and elements may have used any of our builds. Put on one zero, their energies agreed within 0.13 meV per atom in nine of ten, but about one magnetic run in fifty ended in another state."}, "notes": ["The moments are spins alone, and a site's is that within a sphere whose radius is about 0.4 of its atom's shortest bond.", "The values with spin–orbit coupling rest on a further run, with no atom moved and the spins started along c. All the others leave it out.", "r²SCAN puts the magnetic metals Cr, Fe and Co too low in energy beside many of their compounds, so one that has been made can seem unstable, most of all where that element is among its competing phases.", "Plain r²SCAN's moments in the antiferromagnetic metals that we tested were about right where the measured ones are large, but 1 to 2 μB too high where those are about 2 μB or less. Plain r²SCAN also gives moments, small or large, to many metals that have no magnetic order."], "caution": "Some of these results are doubtful; see the notes after them.", "structure": {"cell": {"a": 4.515, "c": 3.17}, "sites": [["Sc", "2e", 0, 0.5, 0.5], ["Co", "1a", 0, 0, 0], ["Ir", "1c", 0.5, 0.5, 0]], "relaxed_in": "r²SCAN", "starting_structure": "a calculated one from the Open Quantum Materials Database"}, "values": {"magnetic_order": "antiferromagnetic", "kind_of_order_is_decided_in_this_method": true, "net_moment_μB_per_formula_unit": 0.0, "site_moments_μB": {"Co": [1.31, -1.31]}, "with_spin_orbit": {"sizes_of_spin_moments_μB": {"Co": 1.32}}, "without_it_on_the_same_k_points": {"sizes_of_spin_moments_μB": {"Co": 1.32}}, "list_of_orders": [{"order": "the ground state's order (spins opposed in none of the Co–Co pairs at 3.16 Å and all at 4.52 Å)", "energy_meV_per_magnetic_atom": -35}, {"order": "parallel spins", "energy_meV_per_magnetic_atom": 0}, {"order": "spins opposed in all of the Co–Co pairs at 3.16 Å and none at 4.52 Å", "energy_meV_per_magnetic_atom": 7.3}, {"order": "spins opposed in half of the Co–Co pairs at 3.16 Å and none at 4.52 Å", "energy_meV_per_magnetic_atom": 24}]}, "ground_state": {"method": "r²SCAN", "program": "dft", "energy_above_hull_meV_per_atom": 17}, "notes_on_the_results": {"notes": ["By their coarse meshes of k-points, the list's energies can be several meV off.", "The crystal lies 17 meV per atom above another structure of this formula, one from the Materials Project in space group Fm-3m.", "Spins are parallel out to 3.17 Å, and opposed in all of the Co–Co pairs at 4.51 Å and in all at 5.52 Å. The spins form alternating (110) layers, 3.2 Å apart.", "This is the lowest state found from ten collinear starts. The list's distances and energies, per Co, are from rougher runs with fewer k-points, on the structure relaxed from parallel spins. With the two compared states relaxed and with the full k-points, this state lies 39 meV per Co below parallel spins. The list leaves out further states, from +30 up."]}}